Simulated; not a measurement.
{"formula": "MgNiF5", "space_group": "P2_1/c", "property": "relaxed structure and formation energy", "method": {"name": "r²SCAN+U (U = 2.4 eV on Ni)", "program": "dft", "known_error": "On oxides and halides with a U in our tests, it missed measured formation enthalpies by 0.03 eV per atom and volumes by 1% on average. Its competing phases and elements may have used any of our builds. Put on one zero, their energies agreed within 0.13 meV per atom in nine of ten, but about one magnetic run in fifty ended in another state."}, "notes": ["The hull is built from a list of measured and predicted phases of these elements, in the same method. Most of those were relaxed by a learned potential and then loosely by DFT, which in a few left the potential's cell as it was.", "The energies of the metals with a U, and of O₂, F₂ and Cl₂, each have a shift that is fitted to measured formation enthalpies.", "In our tests on fluorides of Cr and Co, the method favoured the metal's higher valence by about 0.2 eV per metal atom, which bears on the energy above the hull.", "A label such as F1 counts that element's sites, in the structure's order.", "The formation energy is relative to hcp Mg, Ni's fitted energy and F₂'s fitted energy.", "In our tests on five chlorides and bromides, the gap in r²SCAN with a U was up to 1.5 eV too narrow. We have tested no fluoride, whose gap may be several eV too narrow.", "r²SCAN+U can choose the wrong magnetic order, or give one to a crystal that really has none."], "caution": "Some of these results are doubtful; see the notes after them.", "structure": {"cell": {"a": 4.872, "b": 9.286, "c": 7.429, "beta": 110.76}, "sites": [["Mg", "4e", 0.0326, 0.0141, 0.2338], ["Ni", "4e", 0.383, 0.2427, 0.625], ["F", "4e", 0.0711, 0.1243, 0.599], ["F", "4e", 0.1407, 0.1093, 1.0094], ["F", "4e", 0.3034, 0.6436, 0.3444], ["F", "4e", 0.3353, 0.1686, 0.3623], ["F", "4e", 0.3855, 0.5997, 0.7556]], "relaxed_in": "r²SCAN+U (U = 2.4 eV on Ni)", "before_relaxation": {"source": "a calculated one from the Materials Project", "space_group": "P2_1/c", "cell": {"a": 5.061, "b": 9.547, "c": 7.356, "beta": 110.6}, "sites": [["Mg", "4e", 0.0298, 0.0136, 0.252], ["Ni", "4e", 0.3878, 0.248, 0.6022], ["F", "4e", 0.0856, 0.1172, 0.572], ["F", "4e", 0.1317, 0.1081, 0.9881], ["F", "4e", 0.3088, 0.6306, 0.3617], ["F", "4e", 0.3334, 0.175, 0.3385], ["F", "4e", 0.3667, 0.6039, 0.7861]]}}, "values": {"formation_energy_eV_per_atom": -2.662, "energy_above_hull_meV_per_atom": 44, "band_gap_eV": 1.65, "gap_is_direct": false, "least_direct_gap_eV": 1.69, "density_g_per_cm3": 3.76, "volume_Å3_per_atom": 11.23, "magnetic_order": "antiferromagnetic", "kind_of_order_is_decided_in_this_method": true, "net_moment_μB_per_formula_unit": 0.0, "dimensions_of_bonding": 3, "is_polar": false, "nearest_neighbours_Å": {"Ni–F": 1.76, "Mg–F": 1.95}, "neighbours": {"Mg": "6 F at 1.95 to 2.11 Å [MgF₆ octahedron, angles 71 to 118°; 1 more F at 2.84 Å]", "Ni": "6 F at 1.76 to 2.03 Å [NiF₆ octahedron, uneven bonds, angles 81 to 97°]", "F1, F3 and F5": "1 Ni at 1.76 to 1.83 Å and 1 Mg at 1.95 to 1.98 Å", "F2": "1 Ni at 1.82 Å and 2 Mg at 2.05 and 2.11 Å", "F4": "2 Ni at 2.00 and 2.03 Å and 1 Mg at 2.04 Å"}, "shortest_distances_of_other_pairs_Å": {"Mg–Ni": 3.11, "Mg–Mg": 3.38, "Ni–Ni": 3.72}, "lowest_mixture_of_other_formulas": [{"formula": "NiF3", "space_group": "R-3", "share_of_atoms": 0.571, "formation_energy_eV_per_atom": -1.849, "structure_is_from": "the Materials Project"}, {"formula": "MgF2", "space_group": "P4_2/mnm", "share_of_atoms": 0.429, "formation_energy_eV_per_atom": -3.849, "structure_is_from": "the Materials Project"}], "energy_above_that_mixture_meV_per_atom": 44}, "notes_on_the_results": {"notes": ["DFT reaches this structure both by itself and after a learned potential has taken the relaxation's first steps. No distortion of lower symmetry was looked for, except any that an order of spins or orbitals brings, so the crystal may be unstable against one.", "Through its 6 F, Mg shares edges with 1 Mg and 1 Ni, and corners with 5 Ni. Through its 6 F, Ni shares an edge with 1 Mg, and corners with 5 Mg and 2 Ni (Ni–F–Ni 134°).", "Another structure of this formula, one from the Materials Project in space group C2/c, is level with the crystal, and its volume is about 3% larger.", "Occupations of the d shells' natural orbitals, out of 1 for each spin, with U = 2.4 eV on Ni: Ni, majority 1.00 × 3, 0.99, 0.46 and minority 1.00 × 3, 0.30, 0.18.", "The electrons with a U may settle in several states, and this is the lowest that a search found in this cell.", "The band gap is indirect, from a point near k = (0.26, 0.33, −0.52) to the zone-boundary point k = (0.5, 0, 0). The least direct gap lies at the zone-boundary point k = (0.5, 0, −0.5). Here k is in the reciprocal axes of the conventional cell."]}, "run_times": {"relaxation_and_ground_state": ["The learned potential PET-OMat, first guess at the structure, which DFT may not use (28 atoms): 13 s on 4 vCPUs (AMD EPYC).", "r²SCAN+U single point, 50 runs (spin-polarised): from 5 s (28 atoms, 20 k-points, light settings) to 55 s (56 atoms, 20 k-points, light settings) on 16 vCPUs, summing to 14 min.", "r²SCAN+U single point, 2 runs (28 atoms, 36 k-points, light settings): 12 to 15 s each on 4 vCPUs (AMD EPYC).", "r²SCAN+U search for the lowest filling of the orbitals, 7 runs (28 atoms, spin-polarised, light settings): from 48 s to 22 min (both of those: 12 k-points) on 4 vCPUs (AMD EPYC), summing to 66 min.", "r²SCAN+U relaxation, 6 runs (28 atoms, spin-polarised): from 17 s (40 k-points, 2 steps) to 37 s (72 k-points, 6 steps) on 16 vCPUs (AMD EPYC), summing to 2.9 min.", "r²SCAN+U single point with band energies, 2 runs (28 atoms, 120 k-points, spin-polarised): 39 s (bands at 67 k-points) and 47 s (bands at 134 k-points) on 16 vCPUs (AMD EPYC).", "Together these used 9.4 vCPU-hours."]}}